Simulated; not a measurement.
{"formula": "Ac2NTeF", "space_group": "I-4m2", "property": "electric field gradients and quadrupole couplings", "method": {"name": "r²SCAN+rVV10", "program": "dft", "known_error": "In our tests on 74 crystals, 83 quadrupole couplings of various elements lay typically 10% from the measured ones, and within 25% four times in five, though small ones can be far off."}, "notes": ["The gradients are for atoms at rest. Vzz is the tensor's principal value of largest size. A coupling is the size of eQVzz/h, for the isotope's tabulated quadrupole moment Q (Stone, IAEA, INDC(NDS)-0833, 2021).", "Spin–orbit coupling is left out, which can move the gradients at and beside Te. In our tests it moved some heavy elements' by next to nothing, and Bi's in Bi₂Se₃ by over half.", "We haven't compared a gradient at Ac with measurement, so the known error doesn't cover it.", "The remaining notes are on the crystal's structure and ground state.", "The gap in r²SCAN+rVV10 is typically 20 to 30% too narrow, by our tests."], "structure": {"cell": {"a": 4.244, "c": 13.739}, "sites": [["Ac", "4e", 0, 0, 0.3474], ["N", "2c", 0, 0.5, 0.25], ["Te", "2a", 0, 0, 0], ["F", "2d", 0, 0.5, 0.75]], "relaxed_in": "r²SCAN+rVV10", "starting_structure": "a calculated one from the Alexandria database"}, "values": {"sites": {"Ac": {"Vzz_1e21_V_per_m2": -31.6, "asymmetry": 0.06}, "N": {"Vzz_1e21_V_per_m2": 0.039, "asymmetry": 0.0, "Vzz_axis": "along c", "isotope": "14N", "quadrupole_coupling_size_MHz": 0.019, "highest_NQR_line_MHz": 0.014}, "Te": {"Vzz_1e21_V_per_m2": 0.021, "asymmetry": 0.0}, "F": {"Vzz_1e21_V_per_m2": 1.64, "asymmetry": 0.0}}}, "ground_state": {"method": "r²SCAN+rVV10", "program": "dft", "energy_above_hull_meV_per_atom": 0, "magnetic_order": "none"}, "notes_on_the_results": {"notes": ["By Löwdin's projections, N's p orbital along the axis of Vzz holds 1.36 electrons, and the two across it 1.35 each on average. These counts move charge from anions to cations, so they compare only between sites with like neighbours, and to about 0.03 electron. In our tests an imbalance of under 0.2 electron followed the gradient poorly."]}, "run_times": {"this_property": ["r²SCAN+rVV10 single point with electric field gradients (5 atoms, 288 k-points): 34 s on 4 vCPUs (Intel Xeon).", "r²SCAN+rVV10 single point (5 atoms, 288 k-points): 34 s on 4 vCPUs (Intel Xeon).", "Together these used 4.5 vCPU-minutes."]}}